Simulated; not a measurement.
{"formula": "GdAg2", "space_group": "I4/mmm", "property": "plasma frequency and Fermi velocity", "method": {"name": "r²SCAN", "program": "The DFT code and BoltzTraP2 26.3.1", "known_error": "In our tests on 28 metals, its plasma frequencies missed the measured ones by 13% in the median and were mostly too high, most of all in the magnets Fe and FeSn, at 1.7 and 2.6 times the measured."}, "notes": ["BoltzTraP2 interpolated the bands from 682 irreducible k-points. The sums over the Fermi surface are at 300 K, without spin–orbit coupling, averaged over magnetic domains. The plasma frequency is Drude's, unscreened. All electrons are taken to have one mean free path λ, which isn't calculated. Correlations that make electrons heavier are left out.", "These are the figures of the magnetic order that is given, and can change much with that order.", "The remaining notes are on the crystal's structure and ground state.", "r²SCAN can choose the wrong magnetic order in a metal."], "structure": {"cell": {"a": 3.747, "c": 9.299}, "sites": [["Gd", "2a", 0, 0, 0], ["Ag", "4e", 0, 0, 0.328]], "relaxed_in": "r²SCAN", "starting_structure": "a measured one from the Crystallography Open Database"}, "values": {"plasma_frequency_eV": 3.98, "rms_fermi_velocity_1e5_m_per_s": 6.15, "resistivity_times_mean_free_path_1e-16_ohm_m2": 20.3, "lowest_plasma_frequency_eV": 3.65, "highest_plasma_frequency_eV": 4.14, "resistivity_times_mean_free_path_along_best_axis_1e-16_ohm_m2": 19.4, "resistivity_times_mean_free_path_along_worst_axis_1e-16_ohm_m2": 22.5}, "ground_state": {"method": "r²SCAN", "program": "dft", "energy_above_hull_meV_per_atom": 0, "magnetic_order": "antiferromagnetic"}, "notes_on_the_results": {"notes": ["The plasma frequency is 4.14 eV in the ab plane and 3.65 along c, with a root mean square of 3.98.", "The resistivity times λ is 19.4 × 10⁻¹⁶ Ω m² in the ab plane and 22.5 along c, with a harmonic mean of 20.3."]}, "run_times": {"this_property": ["r²SCAN single point with band energies, 6 runs (6 atoms, 1,944 k-points, spin-polarised): from 18 s (bands at 100 k-points) to 26 s (bands at 320 k-points) on 16 vCPUs (AMD EPYC), summing to 2.2 min.", "BoltzTraP2, band interpolation and Boltzmann transport, 3 runs (6 atoms, 6 bands): from 6 s (100 irreducible k-points) to 9 s (682 irreducible k-points) on 4 vCPUs (AMD EPYC), summing to 23 s.", "Together these used 36 vCPU-minutes."]}}